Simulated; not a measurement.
{"film": "Mo5Si3", "face": "Mo₅Si₃(110)", "precursor": "MoH2Cp2", "co_reactants": ["Si3H8"], "abbreviations": {"CpH": "cyclopentadiene, C5H6", "Cp": "cyclopentadienyl, C5H5"}, "about": "A calculated cycle of thermal atomic layer deposition (ALD), in growth on one face of the film itself, so it says nothing of nucleation on another material. Its values are calculated, and use a measurement only where they say so. The precursor and the process may never have been tried, and volatility wasn't calculated. * marks an adsorbed species, (g) a gas and (s) a solid. Formulas show which atoms are joined, and no multiple bonds.", "caveat": "In rev-vdW-DF2's tests of this slab with Cl, CO and an adatom, a finer k-mesh than the energies' moved an energy of adsorption by up to 0.01 eV (0.7%), a wider cell (where the site was the same) by 0.010 eV (0.5%), and more held layers by 0.11 eV (5.8%), where the percentages are of those energies' mean size.", "series": ["Thermal ALD on Mo₅Si₃(110) with Si3H8, in which the metal's precursor changes", "Thermal ALD on Mo₅Si₃(110) from MoH2Cp2, in which the co-reactant changes", "Thermal ALD from MoH2Cp2 and Si3H8, in which the film or its face changes"], "conditions": "MoH2Cp2 at 10 Pa for 2 s, then Si3H8 at 100 Pa for 10 s, each followed by 5 s in vacuum.", "method": {"slab": "The slab was cut from the crystal at rev-vdW-DF2's lattice (a = 9.661, c = 4.905 Å), and is 6.8 Å thick, with its lowest 39% of atoms held and Si outermost. In rev-vdW-DF2 it had the lowest surface energy of 18 endings of 3 low-index faces that aren't polar, each in its smallest cell, at chemical potentials midway between those of the film's equilibria with its two neighbouring solids.", "dft": "Plane-wave PAW DFT in our DFT code. Each adsorbed fragment and each step was calculated alone on a slab about 11 to 14 Å wide. Learned potentials proposed poses and paths, and rev-vdW-DF2 gave the structures and the adsorbates' harmonic vibrations. r²SCAN+rVV10, optB88-vdW and RPBE are single points on those. optB88-vdW is close kin to rev-vdW-DF2, so their agreement shows little. RPBE has no dispersion, and can leave a molecule unbound on those structures, which acts as a false barrier to its landing, so its kinetics means little for bulky precursors.", "network": "The steps were listed by rule: the loss of each ligand, the scissions of small fragments, chosen transfers of H and of ligands, and the ways to volatile products. A step outside that list may be faster. A metal complex or silane that any of our cycles doses is taken only in the pose in which it lands, even where a step makes it on the face. Some have a form that is lower by 0.2 to about 2 eV, so such a step can be far too slow. A larger ligand breaks down only by the one or two routes that a rough search with the learned potential PET-MAD found easiest, and takes H in one order. That choice matters: for one Ru precursor, adding other cycles' carbon fragments cut the growth 7 to 600 times, and the precursor's own deposition thousands of times.", "rates": "Harmonic transition-state theory, on the adsorbates' own modes less a saddle's lowest, with those under 50 cm⁻¹ raised to that, and ideal gases with their full entropy. There's no tunnelling, and equivalent paths count once. Diffusion and a molecule's landing in its adsorbed state are assumed to have no barrier. An atom joins or leaves a solid, with no barrier, as a bare adatom. On a flat face a lone one usually lies well above the solid, so the last ligand may leave more easily at a real step or island. A metal atom can also do so with one of the face's O, as at a kink, and in a further run with one halogen. Either can give etching, which may or may not be real. Where DFT's layers of a compound film's own elements, or of Al or Zn, gather into islands, atoms also pass straight between those and the solids, which can speed etching as well as growth, though a step's values are a lone adatom's. Other atoms first have to leave theirs.", "simulation": "Our own mean-field rate equations, with 15 sites a nm² and nothing fitted to measurements, ran from the clean face for up to 100 cycles. Residues can go on building up for thousands, so even a growth that isn't marked as still changing may later fall, or stop. By-products never return, one with a metal, Si or B but no C or H leaves no faster than its vapour pressure in that functional allows (where it isn't also a reactant, and the calculated solids and 100 Pa of O2 can make it up; RPBE's is often many powers of ten above the others', and can give false etching), and the face keeps its structure. In a cycle, residues stay on top and block the face, and a solid that their chemical potentials favour is only noted. The precursor was also run by itself, on the steps that all its cycles on this face share, and once more with its metal's carbides, nitrides, oxides and phosphides free to grow and one atomic layer of the film within reach. Any carbon of its own can also become graphite, with no barrier, in a third such run, and in no other. In those three its own O, and its N except on a nitride, are crowded as its other fragments are. No other solid has a surface of its own, so the model can miss the growth of an oxide that ends a real window. The cycles ended sooner only where they repeated exactly, or were very slow to integrate. Any others are marked as still changing if their deposit varied by over 5% plus 0.005 atoms a nm² in the last 30, unless they swing. A swing's mean can depend on the time steps. The metal and each calculated compound of the film's two elements can grow, with no barrier to nucleation or to mixing, though a bare metal atom reaches a compound only through its pure solid, and one atomic layer of the earlier film can react in each cycle, or in the whole of a reactant's run by itself. Many windows rest on that depth. Si or B that nothing takes up stays adsorbed, so its dose limits itself by assumption. Bare foreign adatoms that are under 1e-20 a site name no solid, unless the face also holds islands of them, or bare carbon chains.", "crowding": "A fragment's binding weakens as in DFT's layers of it, or of one with the same two or more atoms other than H, and steeply beyond the densest, which a small cell can make too sharp for a large ligand. Any other, and NH3, is raised by the layer's spreading pressure times its van der Waals footprint, and if it's volatile by at most its binding. Any attraction in DFT's layers is left out, unless single atoms gather into islands. A gas with a calculated vapour pressure counts as volatile above 1e-4 Pa, a sharp switch that can itself start or stop the growth. Only this cycle's own layers lend their curves, so another cycle on this face may crowd the same fragment differently. A molecule that may lie on top of the layer takes almost no room, so one that evaporates slowly can pile up past a layer. A metal complex's saddle is raised as its reactants are, and any other by the mean of its two sides. There are no hydrogen bonds between unlike species, so NH3 and H2O are hindered too much. In 5678 of our rev-vdW-DF2 calculations of a fragment or a saddle in a layer of another, made after this rule was chosen, the mean rise was 0.52 eV, and 0.80 eV by this rule, whose mean error was 0.50 eV (77% of the rises' mean size). 40% of those layers were of O, CO, Cl or F, and 75% on pure metals. A full layer can jam, since a step's products need their whole size in it, which can give a false lack of growth. Growth can be very sensitive to those sizes: making one residue 7% smaller cut one cycle's a hundredfold, and giving fragments that differ only in H their own sizes, in place of one, moved some onsets by over 200 K, in several functionals alike. The model also assumes that H crowds only H, that bare metal atoms crowd only each other, that a co-reactant's own O, N, halogen, Si, B, Al or Zn species crowd only each other (but for O beside a halide or oxide precursor), and that all the rest crowd each other. In DFT's layers those groups do crowd each other. The assumption stands in for a real layer's defects and for reactions on top of it, so the groups' amounts can add up to more than a real face holds. One further run has a single group. Where a layer was calculated in two cells, and its lone fragment binds more strongly in the wider one than in the narrower, that gain is left out, as is any smaller repulsion."}, "checks_against_measurements": ["This model missed our pass mark against published processes (70% of each outcome right, and temperatures within 50 K, better than guessing their median and 75% in order). So did an earlier version, whose cases guided its changes. It ran at its own doses, on flat faces, and is fitted to no case, but wasn't built blind to any. Growth counted, self-limited or not, at any temperature that the paper tried, unless one foreign solid stayed favoured. The figures are rev-vdW-DF2's. Its new cases are too few for a pass. Of 6 processes that grew the metal, it grew it in 3, but all of those are just old cases with one more dose. In 6 that grew an oxide or a nitride, it grew no metal, but nothing else either. For 7 precursors, its temperatures of decomposition were a mean 219 K from the published ones (42% of the absolute temperature; +162 K with its sign), or 120 K (23%; +40 K) if their carbon can become graphite, against 85 K for guessing their median. Many of the published ones are only upper bounds, and one is disputed. On the old cases, which are no test of the changes, it grew the metal in 19 of the 24 that did (RPBE in 4, and rev-vdW-DF2 in 2 if every adsorbate crowds every other), and wrongly in 3 of the 11 that didn't. It was off by 78 K (16%; +58 K) in 18 lowest reported temperatures of growth, against 47 K for guessing, and by 267 K (50%; +255 K) in 8 of decomposition, or 126 K (24%; +37 K) with graphite, against 86 K. Temperatures outside 50 to 650 °C count as those ends, and without graphite 9 of the 15 precursors didn't decompose below 650 °C. Most of the processes that grew the metal burn the ligands of Ru, Rh or Ir, and none confirms the model's growth from a chloride, or of a silicide or an aluminide.", "The model also missed our pass mark on published processes for Co, Cu, Ni, Pt, W and four nitrides, with no silicide or aluminide among them. They were listed beforehand, but the model was then changed after runs on closely related cycles, and a few weren't calculated. In rev-vdW-DF2 it grew the metal in 13 of 15 that did (7 if every adsorbate crowds every other, and 4 in RPBE), though two of those were only a Cu precursor's own decomposition. The count stayed at 13 until more of nitrogen's steps were added, which made it 14, but that came after these results had been seen, so the gain is no test. It grew the metal in just 2 of 12 more that had been set aside as poorer tests. It grew a conducting nitride in 2 of 10 that did, and only from 450 °C. Of 28 that gave an oxide, another nitride or nothing, it wrongly grew the conductor in 11 (4 with that crowding), and nothing in 14. With O₂ or O₃ as the only co-reactant, all 12 processes of Co, Cu, Ni and W really gave oxides, but it gave the metal in 7. It was off by a mean 122 K (23% of the absolute temperature; +89 K with its sign) in 11 lowest reported temperatures of growth, most of all on the nitrides, against 79 K for guessing their median. In 11 temperatures of decomposition, many only bounds and none on Cu or Ni, it was off by 264 K (51%; +264 K), or 135 K (26%; +84 K) with graphite, against 66 K. Those figures count as 650 °C the 2 that didn't grow below that, and the 7 that didn't decompose (1 with graphite).", "Against the tabulated enthalpies of 26 whole reactions of 12 precursors (halides, carbonyls and RuO₄), for each molecule of precursor, the mean absolute error was 1.57 eV (47% of the mean size) in rev-vdW-DF2, 1.59 (47%) in r²SCAN+rVV10, 1.94 (57%) in optB88-vdW and 1.76 (52%) in RPBE. Every one was too far uphill in every method, so the methods' spread doesn't show this error. VASP repeated three of them in all but RPBE, and was a further 0.05 to 0.36 eV uphill (2% to 13% of the error). In rev-vdW-DF2, 93 differences between them of over 0.3 eV (5.1 on average) were 15% off, and 95% had the right sign. So rev-vdW-DF2 missed our pass mark (0.5 eV and 15%). For 3 that burn two precursors' ligands, the mean absolute error was 5.53 eV (8.9% of the mean size) in rev-vdW-DF2, 4.46 (7.1%) in r²SCAN+rVV10, 5.67 (9.1%) in optB88-vdW and 4.88 (7.8%) in RPBE. So rev-vdW-DF2 missed our pass mark (the same).", "Against 15 barriers of small molecules on Ru, Rh, Ir and NiAl, derived from measurements (three are those of functionals that match molecular beams, one of them RPBE), the mean absolute error was 0.41 eV (46% of the mean size) in rev-vdW-DF2, 0.50 (55%) in r²SCAN+rVV10, 0.35 (39%) in optB88-vdW and 0.16 (18%) in RPBE. On average rev-vdW-DF2 put the 7 from the gas 0.56 eV (77%) too low, the 5 splittings on the surface 0.29 eV (31%) too low and the 3 recombinations 0.28 eV (22%) too high. In rev-vdW-DF2, 29 differences between them of over 0.2 eV (0.87 on average) were 58% off, and 86% had the right sign. So rev-vdW-DF2 missed our pass mark (0.2 eV and 25%, with differences under 50% off and 85% right in sign). RPBE met it. Trends between faces are barely tested. No measured case had a halogen, a precursor or a large ligand, or was on Mo or a silicide.", "Against 9 binding energies of H, O and small molecules on Ru, Rh and Ir, derived from measurements, the mean absolute error was 0.33 eV (29% of the mean size) in rev-vdW-DF2, 0.49 (43%) in r²SCAN+rVV10, 0.33 (29%) in optB88-vdW and 0.29 (25%) in RPBE. In rev-vdW-DF2, all of them were too strong. RPBE's error is mostly that of NH₃ and two alkanes, which it binds too weakly or not at all. In rev-vdW-DF2, 7 differences between them of over 0.2 eV (0.61 on average) were 25% off, and 100% had the right sign. So rev-vdW-DF2 missed our pass mark (0.2 eV and 25%, with differences under 50% off and 85% right in sign). Trends between faces are barely tested. No measured case had a halogen, a precursor or a large ligand, or was on Mo or a compound."], "this_network": {"fragments": 68, "steps": {"with a saddle": 92, "with no saddle on their lowest proposed path": 2, "with an estimated top": 4}, "layers": 12}, "how_steps_are_given": "Each functional's list is the reaction energy and the barrier (electronic, in eV), and log10 of the rate constant per second at 200, 300 and 400 °C. All are for the bare face, and count from reactants that lie apart, so crowding changes them. A rate is the constant times each reactant's coverage, and a landing's is for one site at its dose's pressure. The bonds and the prefactor are rev-vdW-DF2's, and the prefactor goes with the electronic barrier at 300 °C. The lists of fastest steps rank only scissions, chosen transfers and desorption, and not additions or most other reverse steps, which may be faster.", "cycle": {"simulation": "rev-vdW-DF2's at 400 °C", "outcome": "no growth of Mo5Si3, with solid SiC favoured", "route": "A closed route for one unit of film, which doesn't run at any useful rate. It's pieced together from the commonest steps in any of that simulation's cycles, with a preference for taking up a co-reactant and for ordinary by-products.", "net": {"reaction": "5 MoH2Cp2(g) + Si3H8(g) → Mo5Si3(s) + 10 CpH(g) + 4 H2(g)", "electronic energy, and free energy at 200, 300 and 400 °C with each gas at 1 bar, in eV": {"rev-vdW-DF2": [-2.77, -8.19, -9.36, -10.5], "r²SCAN+rVV10": [-2.27, -7.69, -8.86, -10.0], "optB88-vdW": [-2.36, -7.78, -8.95, -10.09], "RPBE": [-3.87, -9.3, -10.47, -11.61]}, "agreement": "The functionals agree on the sign at 300 °C, where they differ by up to 1.61 eV, or 17% of its mean size.", "by_other_methods": {"about": "Enthalpy at 298 K, partly from measurement. The gases and the solid's free atoms are in each method, in Gaussians, with rev-vdW-DF2's vibrations. The atoms condense by their elements' measured enthalpies of sublimation (CRC Handbook, 2000), and a compound forms from its elements in rev-vdW-DF2. It has no spin–orbit coupling, whose lowering of a heavy atom would put deposition further downhill. No rate or simulation uses it. Against the tabulated enthalpies of 12 reductions of gaseous halides and oxides by H₂, the mean absolute error was 0.46 eV (20% of the mean size) in ωB97M-V, 0.55 (23%) in ωB97M(2) and 0.35 (15%) in CCSD(T). So ωB97M-V missed our pass mark (0.5 eV and 15%). On the 26 reactions by which the slabs' methods were checked, the mean absolute error was 0.72 eV (21% of the mean size) in ωB97M-V, 0.85 (25%) in ωB97M(2) and 0.32 (9.4%) in CCSD(T). On the 3 that burn ligands, the mean absolute error was 1.68 eV (2.7% of the mean size) in ωB97M-V, 1.68 (2.7%) in ωB97M(2) and 0.32 (2.1%) in CCSD(T) (on the 1 that gave a value). No scored case had Rh or Ir.", "enthalpy_at_25_°C_eV": {"CCSD(T)": -4.44, "ωB97M-V": -5.76, "ωB97M(2)": -2.57}}}, "doses": [{"dose": "MoH2Cp2", "sum": "5 MoH2Cp2(g) + 3 Si* → Mo5Si3(s) + 10 CpH(g)", "steps": [{"step": "MoH2Cp2(g) → MoH2Cp2*", "times": "5", "rev-vdW-DF2": [-1.57, 0.0, 3.7, 3.7, 3.7], "r²SCAN+rVV10": [-1.71, 0.0, 3.7, 3.7, 3.7], "optB88-vdW": [-1.64, 0.0, 3.7, 3.7, 3.7], "RPBE": [0.1, 0.1, -2.8, -2.5, -2.2]}, {"step": "MoH2Cp2* → MoH2(Cp)* + (Cp)*", "times": "5", "note": "Its top is the highest of several saddles.", "rev-vdW-DF2": [-1.49, 0.31, 10.8, 11.2, 11.6], "r²SCAN+rVV10": [-1.53, 0.36, 10.2, 10.8, 11.2], "optB88-vdW": [-1.34, 0.3, 10.9, 11.3, 11.6], "RPBE": [-1.46, 0.28, 11.1, 11.5, 11.8], "bonds_at_the_saddle": "Mo–C 2.66 Å", "log10_prefactor": 14.0}, {"step": "MoH2(Cp)* → MoH(Cp)* + H*", "times": "5", "rev-vdW-DF2": [-0.32, 0.03, 13.0, 13.1, 13.1], "r²SCAN+rVV10": [-0.36, 0.03, 13.0, 13.1, 13.1], "optB88-vdW": [-0.34, 0.04, 13.0, 13.0, 13.0], "RPBE": [-0.33, 0.04, 13.0, 13.0, 13.0], "bonds_at_the_saddle": "Mo–H 2.08 Å", "log10_prefactor": 13.4}, {"step": "MoH(Cp)* → Mo(Cp)* + H*", "times": "5", "rev-vdW-DF2": [-0.08, 0.07, 12.6, 12.7, 12.8], "r²SCAN+rVV10": [-0.11, 0.06, 12.7, 12.8, 12.8], "optB88-vdW": [-0.09, 0.08, 12.5, 12.7, 12.7], "RPBE": [-0.11, 0.08, 12.5, 12.7, 12.7], "bonds_at_the_saddle": "Mo–H 2.15 Å", "log10_prefactor": 13.4}, {"step": "Mo(Cp)* → Mo(cyclo[CCHCHCHCH])* + H*", "times": "5", "rev-vdW-DF2": [0.58, 1.45, -1.6, 0.8, 2.5], "r²SCAN+rVV10": [0.58, 1.54, -2.6, 0.0, 1.8], "optB88-vdW": [0.66, 1.56, -2.8, -0.2, 1.7], "RPBE": [0.93, 1.68, -4.1, -1.2, 0.8], "bonds_at_the_saddle": "C–H 1.54 Å", "log10_prefactor": 13.5}, {"step": "Mo(cyclo[CCHCHCHCH])* → Mo* + cyclo[CCHCHCHCH]*", "times": "5", "note": "Its top is the highest of several saddles.", "rev-vdW-DF2": [1.7, 2.64, -15.1, -10.2, -6.8], "r²SCAN+rVV10": [1.7, 2.92, -18.1, -12.7, -8.9], "optB88-vdW": [1.6, 2.5, -13.6, -9.0, -5.7], "RPBE": [1.47, 2.74, -16.2, -11.1, -7.6], "bonds_at_the_saddle": "Mo–C 4.39 Å", "log10_prefactor": 13.0}, {"step": "cyclo[CCHCHCHCH]* + H* → (Cp)*", "times": "5", "rev-vdW-DF2": [0.32, 1.02, 2.4, 4.2, 5.6], "r²SCAN+rVV10": [0.43, 1.2, 0.5, 2.7, 4.2], "optB88-vdW": [0.31, 1.09, 1.7, 3.7, 5.1], "RPBE": [0.31, 1.26, -0.1, 2.1, 3.8], "bonds_at_the_saddle": "C–H 1.70 Å", "log10_prefactor": 13.3}, {"step": "(Cp)* + H* → CpH*", "times": "10", "rev-vdW-DF2": [-0.34, 0.63, 6.4, 7.6, 8.4], "r²SCAN+rVV10": [-0.39, 0.64, 6.2, 7.5, 8.3], "optB88-vdW": [-0.31, 0.66, 6.1, 7.3, 8.2], "RPBE": [-0.29, 0.59, 6.9, 8.0, 8.7], "bonds_at_the_saddle": "C–H 1.57 Å", "log10_prefactor": 13.1}, {"step": "CpH* → CpH(g)", "times": "10", "rev-vdW-DF2": [1.69, 1.69, 1.2, 4.2, 6.3], "r²SCAN+rVV10": [1.85, 1.85, -0.6, 2.7, 5.0], "optB88-vdW": [1.62, 1.62, 1.9, 4.8, 6.8], "RPBE": [0.48, 0.48, 13.0, 13.1, 13.1], "log10_prefactor": 19.0}, {"step": "Mo* → Mo(s)", "times": "5", "reaction_energy_eV": {"rev-vdW-DF2": -1.62, "r²SCAN+rVV10": -1.6, "optB88-vdW": -1.6, "RPBE": -1.41}}, {"step": "3 Mo(s) + Si* → Mo3Si(s)", "times": "5/3", "reaction_energy_eV": {"rev-vdW-DF2": -1.43, "r²SCAN+rVV10": -1.61, "optB88-vdW": -1.33, "RPBE": -1.43}}, {"step": "5/4 Mo3Si(s) + Si* → 3/4 Mo5Si3(s)", "times": "4/3", "reaction_energy_eV": {"rev-vdW-DF2": -0.93, "r²SCAN+rVV10": -1.01, "optB88-vdW": -0.9, "RPBE": -0.94}}]}, {"dose": "Si3H8", "sum": "Si3H8(g) → 4 H2(g) + 3 Si*", "steps": [{"step": "Si3H8(g) → SiH2SiH2SiH2* + 2 H*", "note": "No minimum was found for Si3H8*, whose pieces stand for it.", "rev-vdW-DF2": [-3.7, 0.0, 4.9, 4.9, 4.8], "r²SCAN+rVV10": [-3.93, 0.0, 4.9, 4.9, 4.8], "optB88-vdW": [-3.52, 0.0, 4.9, 4.9, 4.8], "RPBE": [-2.33, 0.0, 4.9, 4.9, 4.8]}, {"step": "SiH2SiH2SiH2* → SiH2SiH2* + SiH2*", "rev-vdW-DF2": [0.22, 0.85, 3.9, 5.5, 6.5], "r²SCAN+rVV10": [0.21, 0.76, 4.9, 6.2, 7.2], "optB88-vdW": [0.24, 1.05, 1.7, 3.7, 5.0], "RPBE": [0.21, 0.92, 3.2, 4.9, 6.0], "bonds_at_the_saddle": "Si–Si 2.85 Å", "log10_prefactor": 12.9}, {"step": "SiH2SiH2* → 2 SiH2*", "rev-vdW-DF2": [-0.08, 0.25, 10.2, 10.6, 10.9], "r²SCAN+rVV10": [-0.02, 0.22, 10.5, 10.8, 11.1], "optB88-vdW": [-0.13, 0.37, 8.9, 9.5, 9.9], "RPBE": [-0.04, 0.36, 9.0, 9.6, 10.0], "bonds_at_the_saddle": "Si–Si 2.94 Å", "log10_prefactor": 12.8}, {"step": "SiH2* → SiH* + H*", "times": "3", "rev-vdW-DF2": [-0.3, 0.32, 9.5, 10.0, 10.4], "r²SCAN+rVV10": [-0.38, 0.19, 10.9, 11.2, 11.4], "optB88-vdW": [-0.24, 0.39, 8.8, 9.4, 9.9], "RPBE": [-0.25, 0.24, 10.3, 10.7, 10.9], "bonds_at_the_saddle": "Si–H 1.88 Å", "log10_prefactor": 12.8}, {"step": "SiH* → Si* + H*", "times": "3", "rev-vdW-DF2": [0.0, 0.35, 9.8, 10.4, 10.8], "r²SCAN+rVV10": [0.0, 0.4, 9.2, 9.9, 10.4], "optB88-vdW": [0.08, 0.36, 9.7, 10.3, 10.7], "RPBE": [-0.04, 0.26, 10.7, 11.2, 11.5], "bonds_at_the_saddle": "Si–H 2.01 Å", "log10_prefactor": 13.5}, {"step": "2 H* → H2*", "times": "4", "note": "Its top is the highest of several saddles.", "rev-vdW-DF2": [1.01, 1.18, 2.1, 4.3, 6.0], "r²SCAN+rVV10": [1.17, 1.29, 0.9, 3.4, 5.2], "optB88-vdW": [0.96, 1.14, 2.5, 4.7, 6.3], "RPBE": [0.86, 1.11, 2.8, 5.0, 6.5], "bonds_at_the_saddle": "H–H 0.76 Å", "log10_prefactor": 14.8}, {"step": "H2* → H2(g)", "times": "4", "rev-vdW-DF2": [0.06, 0.06, 11.4, 11.4, 11.3], "r²SCAN+rVV10": [0.05, 0.05, 11.5, 11.4, 11.4], "optB88-vdW": [0.07, 0.07, 11.3, 11.2, 11.2], "RPBE": [-0.01, 0.0, 12.2, 12.0, 11.8], "log10_prefactor": 11.9}]}]}, "competing_reactions": {"fastest_steps_of_each_reactant_and_ligand": {"MoH2Cp2*": [{"step": "MoH2Cp2* → MoHCp2* + H*", "rev-vdW-DF2": [-0.84, 0.23, 11.7, 12.1, 12.4], "r²SCAN+rVV10": [-0.91, 0.25, 11.6, 12.0, 12.3], "optB88-vdW": [-0.7, 0.22, 11.9, 12.2, 12.5], "RPBE": [-0.79, 0.0, 13.0, 13.1, 13.1], "bonds_at_the_saddle": "Mo–H 2.42 Å", "log10_prefactor": 14.2}, {"step": "MoH2Cp2* → MoH2(Cp)* + (Cp)*", "values": "as above"}, {"step": "MoH2Cp2* → MoH2(cyclo[CCHCHCHCH])(Cp)* + H*", "rev-vdW-DF2": [-0.93, 0.76, 5.7, 6.9, 7.7], "r²SCAN+rVV10": [-0.9, 0.82, 5.1, 6.4, 7.3], "optB88-vdW": [-0.79, 0.89, 4.3, 5.8, 6.8], "RPBE": [-0.53, 0.91, 4.1, 5.6, 6.6], "bonds_at_the_saddle": "C–H 1.30 Å", "log10_prefactor": 13.6}, {"step": "MoH2Cp2* → MoH2Cp2(g)", "rev-vdW-DF2": [1.57, 1.57, 1.7, 4.5, 6.4], "r²SCAN+rVV10": [1.71, 1.71, 0.3, 3.3, 5.4], "optB88-vdW": [1.64, 1.64, 0.9, 3.9, 5.9], "RPBE": [-0.1, 0.0, 13.0, 13.1, 13.1], "log10_prefactor": 18.3}], "(Cp)*": [{"step": "(Cp)* → cyclo[CCHCHCHCH]* + H*", "rev-vdW-DF2": [-0.32, 0.71, 7.0, 8.1, 8.9], "r²SCAN+rVV10": [-0.43, 0.77, 6.3, 7.5, 8.4], "optB88-vdW": [-0.31, 0.78, 6.2, 7.4, 8.3], "RPBE": [-0.31, 0.96, 4.3, 5.9, 7.0], "bonds_at_the_saddle": "C–H 1.70 Å", "log10_prefactor": 14.3}, {"step": "(Cp)* → CHCHCHCHCH*", "rev-vdW-DF2": [-0.35, 0.64, 6.7, 7.8, 8.6], "r²SCAN+rVV10": [-0.34, 0.67, 6.4, 7.5, 8.4], "optB88-vdW": [-0.31, 0.67, 6.4, 7.5, 8.4], "RPBE": [0.0, 0.82, 4.8, 6.2, 7.3], "bonds_at_the_saddle": "C–C 2.09 Å", "log10_prefactor": 13.4}]}, "the_precursor_alone": {"about": "One dose and purge of the precursor on the clean face at 400 °C, in rev-vdW-DF2's simulation.", "gases_given_off_less_taken_up_per_nm2": {"H2(g)": 5.2, "MoH2Cp2(g)": -1.8, "CpH(g)": 0.014, "C2H2(g)": 0.0096}, "left_on_each_nm2": {"CCHCHCC*": 1.8, "Mo(cyclo[CCHCHCHCH])*": 1.3, "Mo(Cp)*": 0.58}, "one_of_its_routes": "MoH2Cp2(g) → Mo(Cp)* + CCHCHCC* + 5/2 H2(g)", "steps": [{"step": "MoH2Cp2(g) → MoH2Cp2*", "values": "as above"}, {"step": "MoH2Cp2* → MoHCp2* + H*", "values": "as above"}, {"step": "MoHCp2* → MoH(Cp)* + (Cp)*", "rev-vdW-DF2": [-0.97, 0.49, 7.7, 8.6, 9.3], "r²SCAN+rVV10": [-0.98, 0.54, 7.1, 8.2, 8.9], "optB88-vdW": [-0.98, 0.44, 8.2, 9.0, 9.6], "RPBE": [-1.0, 0.55, 7.0, 8.1, 8.8], "bonds_at_the_saddle": "Mo–C 2.89 Å", "log10_prefactor": 12.9}, {"step": "MoH(Cp)* → Mo(Cp)* + H*", "values": "as above"}, {"step": "(Cp)* → cyclo[CCHCHCHCH]* + H*", "values": "as above"}, {"step": "cyclo[CCHCHCHCH]* → CHCHCHCHC*", "rev-vdW-DF2": [0.01, 1.0, 2.8, 4.5, 5.8], "r²SCAN+rVV10": [0.04, 1.14, 1.3, 3.3, 4.7], "optB88-vdW": [0.02, 1.06, 2.1, 4.0, 5.3], "RPBE": [0.14, 1.17, 1.0, 3.0, 4.5], "bonds_at_the_saddle": "C–C 1.85 Å", "log10_prefactor": 13.3}, {"step": "CHCHCHCHC* → CCHCHCHC* + H*", "rev-vdW-DF2": [-0.33, 0.7, 7.5, 8.7, 9.5], "r²SCAN+rVV10": [-0.46, 0.73, 7.2, 8.4, 9.3], "optB88-vdW": [-0.25, 0.69, 7.6, 8.7, 9.5], "RPBE": [-0.17, 0.51, 9.5, 10.3, 10.9], "bonds_at_the_saddle": "C–H 1.66 Å", "log10_prefactor": 14.8}, {"step": "CCHCHCHC* → CCHCHCC* + H*", "rev-vdW-DF2": [0.53, 1.5, -0.5, 2.1, 3.9], "r²SCAN+rVV10": [0.65, 1.65, -2.1, 0.8, 2.8], "optB88-vdW": [0.47, 1.49, -0.4, 2.2, 4.0], "RPBE": [0.55, 1.44, 0.1, 2.6, 4.3], "bonds_at_the_saddle": "C–H 1.83 Å", "log10_prefactor": 15.2}, {"step": "2 H* → H2*", "times": "5/2", "values": "as above"}, {"step": "H2* → H2(g)", "times": "5/2", "values": "as above"}]}, "by_thermodynamics": {"about": "Each reactant's most favourable overall reaction by itself or with the film, whatever its rate, among the calculated solids and this network's gases, by rev-vdW-DF2's free energy at 300 °C.", "MoH2Cp2": {"reaction": "18/7 Mo5Si3(s) + MoH2Cp2(g) → 27/7 MoSi2(s) + 10 MoC(s) + 6 H2(g)", "electronic energy, and free energy at 200, 300 and 400 °C with each gas at 1 bar, in eV": {"rev-vdW-DF2": [-3.49, -6.98, -7.43, -7.9], "r²SCAN+rVV10": [-2.57, -6.07, -6.51, -6.99], "optB88-vdW": [-3.09, -6.59, -7.04, -7.51], "RPBE": [0.17, -3.33, -3.78, -4.25]}, "agreement": "The functionals agree on the sign at 300 °C, where they differ by up to 3.65 eV, or 59% of its mean size."}, "Si3H8": {"reaction": "3/7 Mo5Si3(s) + Si3H8(g) → 15/7 MoSi2(s) + 4 H2(g)", "electronic energy, and free energy at 200, 300 and 400 °C with each gas at 1 bar, in eV": {"rev-vdW-DF2": [-2.48, -3.83, -4.08, -4.33], "r²SCAN+rVV10": [-2.49, -3.85, -4.09, -4.35], "optB88-vdW": [-1.86, -3.22, -3.46, -3.72], "RPBE": [-1.88, -3.23, -3.48, -3.73]}, "agreement": "The functionals agree on the sign at 300 °C, where they differ by up to 0.63 eV, or 17% of its mean size."}}, "decomposition_in_the_gas": {"method": "Single points in Gaussian bases in our DFT code, on PBE0-D3(BJ) structures, for the single steps that a search with the learned potential OrbMol-v2 found likeliest. Saddles have transition-state theory's rates, and bonds that break without one a ceiling, from rejoining at every collision. The rates are for 10 Pa of the vapour in 100 Pa of N2, and are forward ones alone, so less is lost where the products rejoin. Surfaces, chains and routes of several steps aren't counted, and can be far faster. Against 5 measured rates of silanes' and aluminium alkyls' eliminations at high pressure, the rates were off by a mean factor of 18.1 in ωB97M-V, 19.8 in PBE0-D3(BJ) and 86.0 in r²SCAN-D4. As free-energy barriers, in ωB97M-V, 8 differences between them of over 0.2 eV (0.68 on average) were 29% off, and 100% had the right sign. So ωB97M-V missed our pass mark (tenfold, with differences under 50% off and 85% right in sign). No transition metal's rate was checked, nor the slowing at low pressure. These rates aren't in the simulation.", "MoH2Cp2": {"fastest_at_400_°C": "MoH2Cp2 → MoCp2 + H2", "doubts": ["Some of these results are doubtful; see the notes after them."], "log10 of a ceiling on the calculated channels' forward rate per second at 200, 300 and 400 °C": {"ωB97M-V": [-1.3, 1.6, 3.7], "PBE0-D3(BJ)": [-1.9, 1.2, 3.3], "r²SCAN-D4": [-2.4, 0.8, 3.0], "ωB97M(2)": [-4.0, -0.6, 1.8]}, "notes_on_the_results": {"doubts": ["The fastest channel, MoH2Cp2 → MoCp2 + H2, needs a change of spin, so its real rate may be lower by many powers of ten.", "CCSD(T)'s barrier of MoH2Cp2 → MoCp2 + H2 isn't given, as its restricted orbitals can't hold opposed spins."]}}, "Si3H8": {"fastest_at_400_°C": "Si3H8 → SiH3SiH + SiH4", "log10 of a ceiling on the calculated channels' forward rate per second at 200, 300 and 400 °C": {"ωB97M-V": [-6.4, -2.3, 0.6], "PBE0-D3(BJ)": [-8.8, -4.2, -1.2], "r²SCAN-D4": [-8.9, -4.2, -1.1], "ωB97M(2)": [-6.9, -2.7, 0.2], "CCSD(T)": [-7.0, -2.7, 0.2]}}}}, "simulated_growth": {"about": "Simulated every 25 °C. Growth is the metal's atoms a nm² in the last cycle, and counts from 0.15. It's unlimited, as in chemical vapour deposition, if it's over 30 or if a dose of the precursor by itself still deposits over a quarter as much after 200 to 1,900 s of it, on the shared steps, which lack any traps or routes that this cycle's add. That deposit may then still be changing, by tenfold or more. What one reactant deposits otherwise is named at about that share, and etching is a net loss of the metal. Such rates assume an endless supply of gas. Self-limited growth needn't be saturated, since the cycle may clear the residues that stop a reactant by itself. A window is where growth is self-limited, the metal's share of the deposit is within 9 at.% of the film's, the precursor doesn't go on depositing with its residues, and no foreign solid is named. One is named only if it's favoured at the end of every dose (in unlimited growth, of the precursor's), among the elements and the incomplete set of compounds, nearly all binary, that were calculated. The face also has to hold over one atom a nm² of each of its foreign elements, even if only in whole ligands, so a solid may be favoured within a window too. Of several, the one that gains most for each of its atoms is named, though another may be more stable. All four functionals put every checked deposition from a halide, a carbonyl or RuO4 too far uphill, by about half of its enthalpy's mean size, so a lack of growth, or etching, may be false even where they agree.", "doubt": "The precursor's carbon has no sink in the model's main runs, so any that stays shuts the face, and limits the growth by assumption. A lack of deposition by the precursor alone, or a window's upper end, is therefore no sign that it's stable. In the other limit, if its carbon can also become graphite with no barrier, which may be too easy, the precursor alone first goes on depositing at 625 °C in rev-vdW-DF2. Only bare C atoms and chains become graphite, so any other fragments can jam the face, and delay that by over 100 K.", "rev-vdW-DF2": {"outcomes": {"50 to 75 °C": "no growth of Mo5Si3", "100 to 550 °C": "no growth of Mo5Si3, with solid SiC favoured", "575 to 650 °C": "no growth of Mo5Si3, with solid C favoured"}, "°C": [100, 150, 200, 250, 300, 350, 400], "Mo in a cycle": [0, 0, 0, 0, 0, 0, 0], "Si in a cycle": [0, 0, 0, 0, 0, 0, 0], "Mo from the precursor alone, with no sink for its carbon": [0, 0, 0, 0, 0, 0, 0], "Mo from the precursor alone, if its residues can form solids, and its carbon graphite, with no barrier": [0, 0, 0, 0, 0, 0, 0], "still_changing_in_the_last_cycle": "550 to 575 °C", "C left in broken ligands by its first dose": [7.5, 8.4, 8.8, 9.3, 10, 12, 15], "at_400_°C_where_the_cycles_give_no_growth": {"left_on_each_nm2": {"Si*": 18, "Mo(cyclo[CCHCHCHCH])*": 2.0, "CCC*": 1.7, "CCHCHCC*": 0.85}, "most_limiting_step": "Mo(cyclo[CCHCHCHCH])* → Mo* + cyclo[CCHCHCHCH]*, in the dose and purge of Si3H8. Its barrier on the bare face is 2.64 eV. Made ten times faster both ways, it raises the growth a few cycles later from 7.6e-06 to 7.6e-05, the most of 20 tried that pile up no residue. Over the last 20 of 200 more cycles the mean growth is 7.7e-05 with that haste, and 7.8e-06 without. It makes a bare adatom, which real growth may not need."}}, "r²SCAN+rVV10": {"outcomes": {"50 to 100 °C": "no growth of Mo5Si3", "125 to 625 °C": "no growth of Mo5Si3, with solid SiC favoured", "650 °C": "no growth of Mo5Si3, with solid C favoured"}, "°C": [100, 150, 200, 250, 300, 350, 400], "Mo in a cycle": [0, 0, 0, 0, 0, 0, 0], "Si in a cycle": [0, 0, 0, 0, 0, 0, 0], "Mo from the precursor alone, with no sink for its carbon": [0, 0, 0, 0, 0, 0, 0], "Mo from the precursor alone, if its residues can form solids, and its carbon graphite, with no barrier": [0, 0, 0, 0, 0, 0, 0], "still_changing_in_the_last_cycle": "650 °C", "C left in broken ligands by its first dose": [6.4, 7.6, 8.1, 8.4, 9.1, 10, 12], "at_400_°C_where_the_cycles_give_no_growth": {"left_on_each_nm2": {"Si*": 18, "Mo(cyclo[CCHCHCHCH])*": 2.1, "CCHCHCC*": 2.0, "CCC*": 0.23}, "most_limiting_step": "Mo(cyclo[CCHCHCHCH])* → Mo* + cyclo[CCHCHCHCH]*, in the dose and purge of Si3H8. Its barrier on the bare face is 2.92 eV. Made ten times faster both ways, it raises the growth a few cycles later from 6e-08 to 6e-07, the most of 28 tried that pile up no residue. Over the last 20 of 200 more cycles the mean growth is 6.1e-07 with that haste, and 6.1e-08 without. It makes a bare adatom, which real growth may not need."}}, "optB88-vdW": {"outcomes": {"50 °C": "no growth of Mo5Si3", "75 °C": "no growth of Mo5Si3, with solid C favoured", "100 to 525 °C": "no growth of Mo5Si3, with solid SiC favoured", "550 to 650 °C": "no growth of Mo5Si3, with solid C favoured"}, "°C": [100, 150, 200, 250, 300, 350, 400], "Mo in a cycle": [0, 0, 0, 0, 0, 0, 0], "Si in a cycle": [0, 0, 0, 0, 0, 0, 0], "Mo from the precursor alone, with no sink for its carbon": [0, 0, 0, 0, 0, 0, 0], "Mo from the precursor alone, if its residues can form solids, and its carbon graphite, with no barrier": [0, 0, 0, 0, 0, 0, 0], "still_changing_in_the_last_cycle": "500 to 525 °C", "C left in broken ligands by its first dose": [6.2, 7.6, 8.2, 8.7, 9.7, 10, 13], "at_400_°C_where_the_cycles_give_no_growth": {"left_on_each_nm2": {"Si*": 18, "Mo(cyclo[CCHCHCHCH])*": 1.8, "CCHCHCC*": 1.5, "CCC*": 0.87}, "most_limiting_step": "Mo(cyclo[CCHCHCHCH])* → Mo* + cyclo[CCHCHCHCH]*, in the dose and purge of Si3H8. Its barrier on the bare face is 2.50 eV. Made ten times faster both ways, it raises the growth a few cycles later from 7.2e-05 to 0.00072, the most of 23 tried that pile up no residue. Over the last 20 of 200 more cycles the mean growth is 0.00068 with that haste, and 7.6e-05 without. It makes a bare adatom, which real growth may not need."}}, "RPBE": {"outcomes": {"50 to 225 °C": "no growth of Mo5Si3, with solid SiC favoured", "250 °C": "no growth of Mo5Si3, with solid C favoured", "275 to 325 °C": "no growth of Mo5Si3, with solid SiC favoured", "350 to 375 °C": "no growth of Mo5Si3, with solid C favoured", "400 to 650 °C": "no growth of Mo5Si3, with solid SiC favoured"}, "°C": [100, 150, 200, 250, 300, 350, 400], "Mo in a cycle": [0, 0, 0, 0, 0, 0, 0], "Si in a cycle": [0, 0, 0, 0, 0, 0, 0], "Mo from the precursor alone, with no sink for its carbon": [0, 0, 0, 0, 0, 0, 0], "Mo from the precursor alone, if its residues can form solids, and its carbon graphite, with no barrier": [0, 0, 0, 0, 0, 0, 0], "still_changing_in_the_last_cycle": "600 °C", "C left in broken ligands by its first dose": [0.032, 0.061, 0.1, 0.17, 0.26, 0.36, 0.49], "at_400_°C_where_the_cycles_give_no_growth": {"left_on_each_nm2": {"Si*": 18, "CCC*": 2.3, "Mo(Cp)*": 1.1, "Mo(cyclo[CCHCHCHCH])*": 0.29}, "most_limiting_step": "The face is still slowly filling with C, of which the doses remove less than they bring."}}, "rev-vdW-DF2, if every adsorbate crowds every other": {"50 to 125 °C": "no growth of Mo5Si3", "150 to 325 °C": "no growth of Mo5Si3, with solid SiC favoured", "350 to 650 °C": "no growth of Mo5Si3, with solid C favoured"}}, "one_simulated_cycle": {"about": "Cycle 100 of rev-vdW-DF2's simulation at 400 °C, on each nm². Only the largest amounts are given.", "doses": [{"dose": "MoH2Cp2", "gases_given_off_less_taken_up": {}, "left_after_its_purge": {"Si*": 18, "Mo(cyclo[CCHCHCHCH])*": 2.0, "CCC*": 1.7, "CCHCHCC*": 0.85, "Mo(Cp)*": 0.069}, "change_in_solids": {}}, {"dose": "Si3H8", "gases_given_off_less_taken_up": {}, "left_after_its_purge": {"Si*": 18, "Mo(cyclo[CCHCHCHCH])*": 2.0, "CCC*": 1.7, "CCHCHCC*": 0.85, "Mo(Cp)*": 0.067}, "change_in_solids": {}}]}, "simulated_window_up_to_400_°C": {"rev-vdW-DF2": "none", "r²SCAN+rVV10": "none", "optB88-vdW": "none", "RPBE": "none", "agreement": "No functional has one.", "rev-vdW-DF2, if every adsorbate crowds every other": "none"}}